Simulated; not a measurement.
{"formula": "In3Bi", "space_group": "P4/mmm", "property": "orbital make-up of the electronic states", "method": {"name": "r²SCAN+rVV10, with Löwdin's projections of the states", "program": "our DFT code", "known_error": "In our tests on 61 crystals, our DFT code and VASP agreed within 0.05 eV on a centre and 1 point on a share nine times in ten, but another choice of orbitals often changes a share by 10 to 60% of itself, and typically moves a centre by 0.1 eV, or by 0.3 for an early metal's d and 0.7 for a metal's p."}, "notes": ["Our DFT code projects the states on free atoms' orbitals, made orthogonal by Löwdin's method, and our own script averages over energy, so counts and shares are approximate.", "A shell's centre is the mean energy of the middle 80% of its filled states, over all its element's atoms, and its marks are the means around their 10% and 90% points. Its count includes its share of the bonds, so a formally empty shell has one too.", "Energies are from the Fermi level, and states are counted down to −17 eV. A shell may have gaps between its marks, so its centre is a mean and needn't be a level. Weight in a distant band can pull a mark far out, and the centre too.", "Densities of states are of both spins, and are converged to about 5%, except beside narrow peaks and in dips. Those at the Fermi level are averaged over about 0.1 eV, so beside a steep edge they take in its tail.", "The rest of the states lies in shells that aren't named, such as most elements' outer s, or in no orbital, as between the atoms.", "These states are calculated without spin–orbit coupling, which would split Bi 6p and In 5p."], "caution": "The crystal's structure or ground state is in some doubt; see the notes after the results.", "values": {"filled_shells": {"In 5s": {"electrons_per_atom": 1.4, "centre_eV": -4.3, "lower_mark_eV": -7.5, "upper_mark_eV": -0.8}, "In 5p": {"electrons_per_atom": 1.6, "centre_eV": null, "lower_mark_eV": null, "upper_mark_eV": -0.7}, "Bi 6s": {"electrons_per_atom": 1.8, "centre_eV": -10.52, "lower_mark_eV": -11.8, "upper_mark_eV": -4.3}, "Bi 6p": {"electrons_per_atom": 3.0, "centre_eV": -2.73, "lower_mark_eV": -6.6, "upper_mark_eV": -0.4}}, "states_at_the_fermi_level_per_eV_per_atom": 0.51, "mean_states_per_eV_per_atom_in_ranges_from_the_fermi_level": {"−1.5 to 0 eV": 0.5, "−0.3 to 0 eV": 0.58, "0 to 0.3 eV": 0.38, "0 to 1.5 eV": 0.43}, "shares_at_the_fermi_level_percent": {"Bi 6p": 37, "In 5p": 31, "In 5s": 28, "Bi 6s": 2, "the rest": 3}, "states_at_the_fermi_level_per_eV_per_atom_of_its_element": {"In 5s": 0.19, "In 5p": 0.21, "Bi 6s": 0.031, "Bi 6p": 0.75}}, "structure": {"cell": {"a": 4.812, "c": 4.78}, "sites": [["In", "1a", 0, 0, 0], ["In", "2e", 0, 0.5, 0.5], ["Bi", "1c", 0.5, 0.5, 0]], "relaxed_in": "r²SCAN+rVV10", "starting_structure": "a calculated one from the Alexandria database"}, "ground_state": {"method": "r²SCAN+rVV10", "program": "our DFT code", "energy_above_hull_meV_per_atom": 60, "magnetic_order": "none"}, "notes_on_the_results": {"notes": ["Part of In 5p lies far down, among the s bands, which pull its lower mark down to −9.7 eV, and can pull its centre too, which comes out at −3.71 eV, so neither is given as a value.", "Within 1.5 eV of the Fermi level the density of states, per eV and atom and averaged over about 0.1 eV, is highest (0.60) at −0.20 eV. Within 1.5 eV of the Fermi level it is lowest (0.30) at +1.10 eV.", "The remaining notes are on the crystal's structure and ground state.", "The crystal's structure is within 0.1 Å of space group Pm-3m.", "Another structure of this formula, one built by analogy with a form of Tl₃Bi, in space group P6_3/mmc, lies 9 meV per atom below the crystal."]}, "run_times": {"this_property": ["Our DFT code, r²SCAN+rVV10 single point with density of states (4 atoms, 8×8×8 k-mesh, 14×14×14 k-mesh for the density of states): 27 s on 4 vCPUs (Intel Xeon)."]}}